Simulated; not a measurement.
{"series": "Ga on the Al site of amorphous Al₂O₃ in a stack of amorphous Al₂O₃ on amorphous InGaZn₄O₇, by its depth at interface 2, amorphous InGaZn₄O₇ over amorphous Al₂O₃", "what_changes": "its depth, and with it the local bonds and strain, and the potential of any built-in field, which in a glass is an accident of this small cell", "about": "These values are gathered from the members' own records, and the series may have further members that aren't given here. A pair of members is compared in the methods that have both. The methods disagree on it if two put it in opposite orders, each by more than any stated margin, and it's otherwise too close to tell if one is within that margin. Signs are counted likewise. A percentage is null where the mean size is within the margin. Agreement between methods doesn't show that they're right.", "quantities": [{"quantity": "the formation energy of charge 0, in eV, with atoms exchanged with their elements", "methods_and_checks": ["Plane-wave PAW DFT, with waves that fade out about a cutoff of 510 eV and end at 561, the one k-point (¼, ¼, ¼) and 0.01 eV of Gaussian smearing. The meta-GGA r²SCAN and the screened hybrid HSE06 each relaxed all the atoms, at a fixed lattice. Each cell is a periodic stack of 200 to 350 atoms or so, and a charge's images are corrected for in a model of layered dielectrics. Each charge has the lowest form that a search found near that site with the charge kept at the defect. Where a level lies outside the stack's gap, one of its charges is only metastable, and may lie several eV over a form that gives its carrier to the bands. A layer's band edges are calculated apart, in the same functional on a k-mesh, and lined up by the potential at its inner atoms. They are the bulk material's, and lack a thin layer's confinement, though a monolayer's are those of the lone sheet. A crystal's have r²SCAN's shift from spin–orbit coupling, which nothing else has, and a glass's lie in the tails of its bands. Against 10 measured levels of dangling bonds at Si and SiC under SiO₂, HSE06 was 0.58 eV off on average (28% of the gap). That failed our check, as it did no better between like cases than predicting no change. On Si its +1/0 levels were on average 0.31 eV too low (28%), and its 0/−1 levels 0.13 eV too high (12%). On SiC those of a C adatom over a second-layer C, which may not be the measured centre, were 2.01 eV too high (62%). Against 46 measured levels of main-group defects in bulk crystals, placed in the middle of such stacks' channels, HSE06 gave a value for 43, and was 0.13 eV off on average (7% of the gap). That missed our marks, but beat predicting no change between like cases. Against 24 measured levels of transition metals placed likewise, HSE06 was 0.18 eV off on average (13% of the gap). That passed our check. Against 9 measured levels in insulators, which are less surely assigned, HSE06 gave a value for 7, and was 0.54 eV off on average (8% of the insulator's calculated gap), mostly too low. That missed our marks, but beat predicting no change between like cases. Against 36 measured valence offsets at insulators, HSE06 was 0.73 eV off on average (36% of their size), mostly too low. That missed our marks, but beat predicting no change between like cases. HSE06's isotropic hyperfine couplings were a median of 22% from 9 measured ones. That missed our marks, but beat predicting no change between like cases."], "members": [{"member": "5.1 Å into the amorphous Al₂O₃ from interface 2, amorphous InGaZn₄O₇ over amorphous Al₂O₃ (at Al182, which was bonded to five O)", "HSE06": 2.91, "HISS": 3.08, "r²SCAN": 2.95}, {"member": "1.8 Å into the amorphous Al₂O₃ from interface 2, amorphous InGaZn₄O₇ over amorphous Al₂O₃ (at Al170, which was bonded to five O)", "note": "In HSE06's charge +2 the stack's own anions have bonded to each other (O117–O235), which takes two holes. A level that makes such a bond may be the stack's own, and the search reaches it beside only some defects. In HSE06's charge +2 the atoms that have moved or rebonded reach nearly or right across the cell, so that form may need its own periodic images. ", "HSE06": 2.94, "HISS": 3.11, "r²SCAN": 2.96}, {"member": "1.0 Å into the amorphous Al₂O₃ from interface 2, amorphous InGaZn₄O₇ over amorphous Al₂O₃ (at Al177, which was bonded to five O)", "HSE06": 2.93, "HISS": 3.11, "r²SCAN": 2.97}, {"member": "0.0 Å into the amorphous InGaZn₄O₇ from interface 2, amorphous InGaZn₄O₇ over amorphous Al₂O₃ (at Al175, which was bonded to four O)", "HSE06": 3.01, "HISS": 3.15, "r²SCAN": 3.08}], "agreement": {"margin": 0.05, "all methods": {"on_each_member's_sign": {"agree": 4, "disagree": 0}, "on_each_pair's_order": {"agree": 1, "disagree": 0, "too_close_to_tell": 5}}, "HISS against HSE06": {"on_each_member's_sign": {"agree": 4, "disagree": 0}, "on_each_pair's_order": {"agree": 1, "disagree": 0, "too_close_to_tell": 5}, "mean_difference": 0.165, "mean_absolute_difference_as_percent_of_the_mean_size": 5.6, "mean_absolute_difference_in_changes_between_members_as_percent_of_their_mean_size": 38.7}, "r²SCAN against HSE06": {"on_each_member's_sign": {"agree": 4, "disagree": 0}, "on_each_pair's_order": {"agree": 3, "disagree": 0, "too_close_to_tell": 3}, "mean_difference": 0.0425, "mean_absolute_difference_as_percent_of_the_mean_size": 1.4, "mean_absolute_difference_in_changes_between_members_as_percent_of_their_mean_size": 48.4}}}]}